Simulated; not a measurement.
{"formula": "KIrAsO6", "space_group": "P312", "property": "orbital make-up of the electronic states", "method": {"name": "r²SCAN, with Löwdin's projections of the states", "program": "our DFT code", "known_error": "In our tests on 61 crystals, our DFT code and VASP agreed within 0.05 eV on a centre and 1 point on a share nine times in ten, but another choice of orbitals often changes a share by 10 to 60% of itself, and typically moves a centre by 0.1 eV, or by 0.3 for an early metal's d and 0.7 for a metal's p."}, "notes": ["Our DFT code projects the states on free atoms' orbitals, made orthogonal by Löwdin's method, and our own script averages over energy, so counts and shares are approximate.", "A shell's centre is the mean energy of the middle 80% of its filled states, over all its element's atoms, and its marks are the means around their 10% and 90% points. Its count includes its share of the bonds, so a formally empty shell has one too.", "What a shell has below the lowest energy that is counted, as in the 2s bands of N, O and F, is left out, so its count can be short.", "Energies are from the valence-band top, and states are counted down to −12 eV, or −17 for K 3p and As 4s. A shell may have gaps between its marks, so its centre is a mean and needn't be a level. Weight in a distant band can pull a mark far out, and the centre too.", "The shares of the highest filled and the lowest empty state are means over any states that are degenerate with them. Those within 0.3 eV can differ, since a flatter band nearby can outweigh that state.", "The rest of the states lies in shells that aren't named, such as most elements' outer s, or in no orbital, as between the atoms. Most metals' empty p shells aren't projected on, so their neighbours' counts and shares take in part of that weight.", "These states are calculated without spin–orbit coupling, which would split Ir 5d.", "The remaining notes are on the crystal's structure and ground state.", "The magnetic orders were compared without spin–orbit coupling, which is strong on Ir, and can change which is lowest.", "r²SCAN can choose the wrong magnetic order, or give one to a crystal that really has none."], "caution": "The crystal's structure or ground state is in some doubt; see the notes after the results.", "structure": {"cell": {"a": 5.017, "c": 6.02}, "sites": [["K", "1a", 0, 0, 0], ["Ir", "1d", "1/3", "2/3", 0.5], ["As", "1f", "2/3", "1/3", 0.5], ["O", "6l", 0.3817, 0.0122, 0.3277]], "relaxed_in": "r²SCAN", "starting_structure": "a calculated one from the Alexandria database"}, "values": {"filled_shells": {"K 3p": {"electrons_per_atom": 6.0, "centre_eV": -11.21, "lower_mark_eV": -11.3, "upper_mark_eV": -11.1}, "Ir 5d": {"electrons_per_atom": 6.1, "centre_eV": -4.69, "lower_mark_eV": -7.1, "upper_mark_eV": -0.4}, "As 4s": {"electrons_per_atom": 0.7, "centre_eV": -9.43, "lower_mark_eV": -10.1, "upper_mark_eV": -5.1}, "As 4p": {"electrons_per_atom": 1.1, "centre_eV": -5.8, "lower_mark_eV": -7.3, "upper_mark_eV": -2.8}, "O 2p": {"electrons_per_atom": 4.8, "centre_eV": -3.19, "lower_mark_eV": -6.8, "upper_mark_eV": -1.0}}, "shares_within_0.3_eV_of_the_valence_band_top_percent": {"O 2p": 62, "Ir 5d": 35, "As 4p": 1, "the rest": 2}, "shares_within_0.3_eV_of_the_conduction_band_bottom_percent": {"O 2p": 50, "Ir 5d": 45, "As 4s": 2, "As 4p": 1, "the rest": 2}, "shares_of_the_highest_filled_state_percent": {"O 2p": 61, "Ir 5d": 37, "the rest": 2}, "shares_of_the_lowest_empty_state_percent": {"O 2p": 49, "Ir 5d": 45, "As 4s": 3, "As 4p": 1, "the rest": 3}}, "ground_state": {"method": "r²SCAN", "program": "our DFT code", "energy_above_hull_meV_per_atom": 54, "magnetic_order": "antiferromagnetic", "kind_of_order_is_decided_in_this_method": false}, "notes_on_the_results": {"notes": ["The highest energy at which K 3p holds most of the states is −11.08 eV, and the next band begins 0.90 eV above that.", "The remaining notes are on the crystal's structure and ground state.", "The magnetic order is undecided, since the states that were compared may fill their orbitals differently.", "Without a U, the gap in r²SCAN of a compound with moments on an open d shell can be several times too narrow."]}, "run_times": {"this_property": ["Our DFT code, r²SCAN single point with density of states (18 atoms, 120 k-points, 693-point k-mesh for the density of states, spin-polarised): 2.1 min on 16 vCPUs (Intel Xeon)."]}}